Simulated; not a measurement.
{"formula": "ZrVGe", "space_group": "I4/mmm", "property": "phonon-limited electrical resistivity", "method": {"name": "An attempt at harmonic phonons and their coupling to each spin's electrons by linear response in PBEsol, without spin–orbit coupling", "program": "dft", "known_error": "It leaves out magnons and disorder of the spins, and in our tests it gave 0.24 to 0.79 times the measured resistivities of seven magnets that are ordered at 300 K, and Fe's current a polarisation of 21%, against 77% measured in a film (arXiv:2412.20531)."}, "notes": ["It's in PBEsol since we don't run r²SCAN's linear response on magnets."], "caution": "The crystal's structure or ground state is in some doubt; see the notes after the results.", "values": {"resistivity_300K_microohm_cm": null}, "structure": {"cell": {"a": 3.759, "c": 14.547}, "sites": [["Zr", "4e", 0, 0, 0.1763], ["V", "4c", 0, 0.5, 0], ["Ge", "4e", 0, 0, 0.3721]], "relaxed_in": "r²SCAN", "starting_structure": "a calculated one from the Materials Project"}, "ground_state": {"method": "r²SCAN", "program": "dft", "energy_above_hull_meV_per_atom": 0, "magnetic_order": "antiferromagnetic"}, "notes_on_the_results": {"notes": ["No value is given. PBEsol loses its moments, so the response would be of another state than the ground state's. Either state may be the real one.", "The remaining notes are on the crystal's structure and ground state.", "Only some starts reach its moments, and DFT often gives such a metal moments that the real one lacks, so this one's may not be real."]}, "run_times": {"this_property": ["PBEsol single point, 3 runs (12 atoms): from 10 s (50 k-points, spin-polarised) to 32 s (484 k-points, spin-polarised) on 4 vCPUs (AMD EPYC), summing to 59 s.", "PBEsol relaxation (12 atoms, 196 k-points, 6 steps): 19 s on 4 vCPUs (AMD EPYC).", "Together these used 5.2 vCPU-minutes."]}}